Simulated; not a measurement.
{"formula": "Al2(CN2)3", "space_group": "R-3c", "property": "orbital make-up of the electronic states", "method": {"name": "r²SCAN, with Löwdin's projections of the states", "program": "our DFT code", "known_error": "In our tests on 61 crystals, our DFT code and VASP agreed within 0.05 eV on a centre and 1 point on a share nine times in ten, but another choice of orbitals often changes a share by 10 to 60% of itself, and typically moves a centre by 0.1 eV, or by 0.3 for an early metal's d and 0.7 for a metal's p."}, "notes": ["Our DFT code projects the states on free atoms' orbitals, made orthogonal by Löwdin's method, and our own script averages over energy, so counts and shares are approximate.", "A shell's centre is the mean energy of the middle 80% of its filled states, over all its element's atoms, and its marks are the means around their 10% and 90% points. Its count includes its share of the bonds, so a formally empty shell has one too.", "What a shell has below the lowest energy that is counted, as in the 2s bands of N, O and F, is left out, so its count can be short.", "Energies are from the valence-band top, and states are counted down to −12 eV. A shell may have gaps between its marks, so its centre is a mean and needn't be a level. Weight in a distant band can pull a mark far out, and the centre too.", "The shares of the highest filled and the lowest empty state are means over any states that are degenerate with them. Those within 0.3 eV can differ, since a flatter band nearby can outweigh that state.", "The rest of the states lies in shells that aren't named, such as most elements' outer s, or in no orbital, as between the atoms.", "The remaining notes are on the crystal's structure and ground state.", "The gap in r²SCAN is typically 20 to 30% too narrow, by our tests."], "structure": {"cell": {"a": 5.429, "c": 27.472}, "sites": [["Al", "12c", 0, 0, 0.1652], ["C", "18e", 0.3137, 0, 0.25], ["N", "36f", 0.001, 0.3874, 0.54]], "relaxed_in": "r²SCAN", "starting_structure": "a calculated one from the Alexandria database"}, "values": {"filled_shells": {"Al 3p": {"electrons_per_atom": 1.0, "centre_eV": -5.72, "lower_mark_eV": -8.5, "upper_mark_eV": -1.8}, "C 2p": {"electrons_per_atom": 1.9, "centre_eV": -5.0, "lower_mark_eV": -6.9, "upper_mark_eV": -3.2}, "N 2p": {"electrons_per_atom": 4.0, "centre_eV": -3.8, "lower_mark_eV": -7.9, "upper_mark_eV": -0.5}}, "shares_within_0.3_eV_of_the_valence_band_top_percent": {"N 2p": 96, "Al 3p": 1, "C 2p": 1, "the rest": 2}, "shares_within_0.3_eV_of_the_conduction_band_bottom_percent": {"C 2p": 42, "N 2p": 26, "Al 3p": 6, "the rest": 26}, "shares_of_the_highest_filled_state_percent": {"N 2p": 98, "the rest": 1}, "shares_of_the_lowest_empty_state_percent": {"C 2p": 40, "N 2p": 25, "Al 3p": 7, "the rest": 27}}, "ground_state": {"method": "r²SCAN", "program": "our DFT code", "energy_above_hull_meV_per_atom": 70, "magnetic_order": "none"}, "run_times": {"this_property": ["Our DFT code, r²SCAN single point with density of states (22 atoms, 6×6×6 k-mesh, 12×12×12 k-mesh for the density of states): 16 s on 16 vCPUs (AMD EPYC)."]}}